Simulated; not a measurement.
{"material": "Fd-3m Bi₂Ru₂O₇(100) on I4/mmm WSi₂(001)", "family": "joints between two conductors", "design": {"substrate": "WSi2", "film": "Bi2Ru2O7", "fit": 1}, "method": "One abrupt interface between two stoichiometric slabs in vacuum, at 0 K, with the film strained to the substrate. Indices are on the axes of each space group's standard setting. Each crystal was relaxed beforehand in r²SCAN+rVV10 in VASP. The learned potential PET-MAD ranked its faces and endings, and with D3 chose the arrangement, and but for magnetic metals and some other magnets set the film's thinning and inner displacements and each slab's far face, which DFT holds as they are. r²SCAN+rVV10 in our DFT code (PAW, 480 eV, dipole correction) relaxed up to 6 Å on each side of the interface, and the same atoms of each slab alone, for up to three pairs of endings. The values are those of the pair with the highest work of separation less the cost of its two cuts, which is the potential's less what the bare slabs gain in DFT. That pair's bare film is then compared, by its shape, with a table, made once beforehand, of the substrates that this library's calculations relaxed for the same cut of its face. Here the most like of them lies clearly above the lowest in a cell that tiles this one, of those with no more paired anions. So the film is also started from that lowest slab, strained to fit, and relaxed and run in the same way as the search's. It ends 0.23 J/m² lower, so the work of separation, the film's bare levels and the contact potential are that film's.", "check_against_measurements": {"summary": "The works were compared with published values for 30 pairs. The 6 pairs of solid elements, whose values rest on estimated surface energies, were 0.27 J/m² off (root mean square), but the 24 of a metal on a carbide, nitride or boride, mostly measured as liquid drops and then raised by 28% (the median by which the solid metals' calculated surface energies exceed their liquids' measured surface tensions), were 1.3 J/m² too high on average, and their differences hardly beat predicting none (1.15 against 1.26 J/m²). The work functions of 41 faces, nearly all of elements, were 0.31 eV off, and 0.11 eV too low on average. Works between other compounds, and the distance, are unchecked. About a fifth of the library was added after this comparison: most of its magnets, ordered alloys and semimetals, every crystal of over 24 atoms, and those with Pr, Nd or a noble gas.", "properties": {"work of separation": {"bar": "missed, with an error in a change of 1.18 J/m², against a bar of 0.45 and 1.44 for predicting no change", "least_change_taken_as_resolved": "1.45 J/m²"}, "contact potential": {"bar": "missed, with an error in a change of 0.41 eV, against a bar of 0.30 and 0.82 for predicting no change", "least_change_taken_as_resolved": "0.45 eV"}}}, "warnings": ["Nothing tests how far the two crystals would react in time, or whether this interface could be grown. Other faces, endings or oxygen contents can give very different values."], "caution": "Some of these results are doubtful; see the notes after them.", "substrate": {"formula": "WSi2", "space_group": "I4/mmm", "lattice_lengths_A": [3.204, 3.204, 7.795], "face": "(001)", "cells_in_the_ending": 1, "outer_planes_before_relaxing": "Si, W at 1.3 Å, Si at 2.6 Å", "on_the_relaxed_bare_face": "each element's outermost atom lies at a depth of 0.0 Å for Si and 1.2 Å for W", "bare_work_function_eV": 4.61}, "film": {"formula": "Bi2Ru2O7", "space_group": "Fd-3m", "lattice_lengths_A": [10.266, 10.266, 10.266], "face": "(100)", "cells_in_the_ending": 1, "outer_planes_before_relaxing": "BiRu, O at 0.8 Å, O₅ at 1.3 Å, O at 1.8 Å (the cut goes through a plane of Bi₂Ru₂, and leaves it partly filled, with BiRu)", "on_the_relaxed_bare_face": "each element's outermost atom lies at a depth of 0.0 Å for O, 0.8 Å for Bi and 1.5 Å for Ru", "note": "The lattice lengths are the unstrained crystal's, and the bare levels the strained film's.", "bare_work_function_eV": 4.99}, "fit": "1 cell of Bi₂Ru₂O₇(100) on 5 of WSi₂(001), with [01-1] along [120], in 51.3 Å² and 100 atoms; the film is strained by −1.3% and −1.3% in the plane and +1.7% along its normal", "values": {"work_of_separation_J_per_m2": 2.14, "shortest_distance_across_A": 1.64, "contact_potential_eV": 0.38}, "standard_errors": {}, "definitions": {"work_of_separation_J_per_m2": "The energy to part the interface into two relaxed slabs, with the film still strained.", "shortest_distance_across_A": "The shortest distance between an atom of the substrate and one of the film.", "contact_potential_eV": "The film's work function less the substrate's, on the bare faces that join."}, "search": ["the learned potential PET-MAD, with D3's dispersion, relaxed 32 placings, and has a work of separation of 2.26 J/m² for this one, against its own bare slabs", "WSi₂ ends, before relaxing and in one cell of its face, in Si, W at 1.3 Å, Si at 2.6 Å", "Bi₂Ru₂O₇ ends, before relaxing and in one cell of its face, in BiRu, O at 0.8 Å, O₅ at 1.3 Å, O at 1.8 Å (the cut goes through a plane of Bi₂Ru₂, and leaves it partly filled, with BiRu)"], "other_endings": [], "bonding": "shortest distance across 1.64 Å (O–Si, the film's atom first); contacts within 1.17 times their covalent radii and 0.7 Å of both atoms' shortest: O–Si 3.9 per nm² at 1.64–1.66 Å, Ru–Si 5.8 per nm² at 2.42–2.49 Å, Ru–W 1.9 per nm² at 2.91 Å, Bi–Si 1.9 per nm² at 3.03 Å, Bi–W 1.9 per nm² at 3.26 Å", "structure": {"cell_A": [[3.204, 6.407, 0.0], [-6.407, 3.204, 0.0], [0.0, 0.0, 38.4]], "symbols": "Si W Si Si W Si Si W Si Si W Si Si W Si Si W Si Si W Si Si W Si Si W Si Si W Si Si W Si Si W Si Si W Si Si W Si Si W Si Bi Ru O O O O O O O Bi Bi Ru Ru O O O O O O O Bi Bi Ru Ru O O O O O O O Bi Bi Ru Ru O O O O O O O Bi Bi Ru Ru O O O O O O O Bi Ru", "substrate_atoms": 45, "positions_from_the_learned_potential_A": [[-1.6, 4.8, 6.83], [-3.2, 3.2, 8.11], [-1.6, 4.8, 9.36], [-3.2, 3.2, 10.67], [-1.6, 4.81, 11.96], [-3.2, 3.21, 13.26], [-1.58, 4.8, 14.6], [-3.21, 3.21, 15.83], [-1.48, 4.56, 17.27], [-1.6, 8.01, 6.83], [-3.2, 6.41, 8.11], [-1.6, 8.01, 9.36], [-3.2, 6.41, 10.67], [-1.6, 8.01, 11.96], [-3.2, 6.4, 13.27], [-1.61, 8.01, 14.57], [-3.18, 6.37, 15.82], [-1.82, 8.14, 17.13], [-4.8, 4.8, 6.83], [-6.4, 3.2, 8.11], [-4.8, 4.8, 9.36], [-3.2, 9.61, 10.67], [-4.81, 4.81, 11.96], [-0.0, 0.0, 13.26], [-4.8, 4.79, 14.56], [3.15, 6.43, 15.82], [-4.8, 4.83, 17.24], [1.61, 4.8, 6.83], [0.0, 3.2, 8.11], [1.61, 4.8, 9.36], [0.0, 3.2, 10.67], [1.6, 4.81, 11.96], [0.0, 3.21, 13.23], [1.61, 4.81, 14.57], [0.05, 3.19, 15.72], [1.53, 4.64, 17.14], [-1.6, 1.6, 6.83], [0.0, 6.41, 8.11], [-1.6, 1.6, 9.36], [0.0, 6.41, 10.67], [-1.6, 1.6, 11.96], [-0.0, 6.4, 13.28], [-1.62, 1.62, 14.57], [-0.01, 6.43, 15.88], [-1.42, 1.83, 17.15], [-3.57, 6.16, 31.57], [-1.57, 2.14, 31.35], [0.8, 6.88, 30.99], [-2.65, 7.98, 31.13], [-0.09, 1.6, 30.47], [-1.69, 5.47, 30.52], [1.18, 4.05, 30.51], [-2.9, 3.0, 30.48], [-4.05, 5.18, 29.73], [2.25, 5.75, 29.62], [-0.97, 7.35, 29.63], [-2.5, 4.29, 29.07], [0.71, 2.69, 29.07], [-0.91, 3.47, 28.29], [0.69, 6.65, 28.18], [1.64, 3.91, 27.86], [-3.4, 3.2, 27.77], [0.36, 1.31, 27.77], [-2.08, 5.76, 27.86], [-2.5, 8.29, 27.2], [-1.71, 1.84, 26.68], [-0.08, 5.14, 26.66], [-3.28, 6.73, 26.59], [-4.91, 3.46, 26.59], [-4.1, 5.08, 25.78], [-0.9, 3.48, 25.3], [-1.84, 6.33, 25.31], [0.04, 0.63, 25.31], [-3.75, 2.54, 25.3], [1.95, 4.42, 25.3], [0.7, 6.68, 24.82], [-2.55, 4.25, 23.95], [0.72, 2.6, 24.02], [2.34, 5.86, 24.03], [-0.92, 7.48, 24.04], [-2.55, 8.16, 23.3], [-4.04, 5.1, 21.96], [-3.04, 2.2, 22.89], [1.41, 4.57, 22.76], [-1.2, 5.98, 22.87], [-0.5, 1.0, 22.83], [-0.96, 3.52, 22.41], [-3.43, 6.98, 21.24], [-4.95, 3.64, 20.61], [-1.67, 1.91, 21.57], [-0.11, 5.07, 21.58], [0.94, 6.57, 21.08], [-1.94, 8.15, 18.77], [-0.45, 1.84, 20.1], [-1.47, 5.77, 20.28], [0.9, 4.14, 20.19], [-3.03, 2.54, 20.23], [-4.48, 4.85, 18.87], [-0.09, 7.0, 19.18], [0.05, 3.21, 18.58]], "relaxed_positions_A": [[-1.6, 4.8, 6.83], [-3.2, 3.2, 8.11], [-1.6, 4.8, 9.36], [-3.2, 3.2, 10.67], [-1.6, 4.81, 11.96], [-3.19, 3.21, 13.25], [-1.57, 4.8, 14.6], [-3.21, 3.23, 15.84], [-1.38, 4.53, 17.3], [-1.6, 8.01, 6.83], [-3.2, 6.41, 8.11], [-1.6, 8.01, 9.36], [-3.2, 6.41, 10.67], [-1.6, 8.01, 11.96], [-3.21, 6.4, 13.26], [-1.6, 8.02, 14.58], [-3.18, 6.36, 15.83], [-1.76, 8.1, 17.09], [-4.8, 4.8, 6.83], [-6.4, 3.2, 8.11], [-4.8, 4.8, 9.36], [-3.2, 9.61, 10.67], [-4.81, 4.81, 11.96], [-0.0, 0.01, 13.25], [-4.81, 4.79, 14.56], [3.16, 6.43, 15.83], [-4.81, 4.88, 17.23], [1.61, 4.8, 6.83], [0.0, 3.2, 8.11], [1.61, 4.8, 9.36], [0.0, 3.2, 10.67], [1.6, 4.81, 11.96], [0.0, 3.2, 13.21], [1.62, 4.79, 14.59], [0.03, 3.19, 15.7], [1.47, 4.57, 17.18], [-1.6, 1.6, 6.83], [0.0, 6.41, 8.11], [-1.6, 1.6, 9.36], [0.0, 6.41, 10.67], [-1.6, 1.6, 11.96], [-0.0, 6.4, 13.26], [-1.63, 1.62, 14.58], [0.0, 6.42, 15.98], [-1.44, 1.81, 17.14], [-3.6, 6.13, 31.6], [-1.61, 2.1, 31.39], [0.77, 6.84, 31.03], [-2.68, 7.94, 31.17], [-0.12, 1.56, 30.51], [-1.73, 5.44, 30.55], [1.14, 4.01, 30.55], [-2.94, 2.97, 30.52], [-4.09, 5.15, 29.77], [2.21, 5.71, 29.66], [-1.01, 7.31, 29.67], [-2.54, 4.26, 29.11], [0.68, 2.65, 29.1], [-0.94, 3.43, 28.33], [0.65, 6.61, 28.22], [1.61, 3.87, 27.9], [-3.43, 3.16, 27.81], [0.33, 1.27, 27.81], [-2.11, 5.73, 27.9], [-2.53, 8.26, 27.24], [-1.75, 1.8, 26.72], [-0.11, 5.1, 26.7], [-3.31, 6.69, 26.63], [-4.95, 3.42, 26.63], [-4.14, 5.04, 25.82], [-0.94, 3.44, 25.34], [-1.88, 6.29, 25.35], [0.0, 0.59, 25.35], [-3.79, 2.5, 25.34], [1.92, 4.38, 25.33], [0.66, 6.65, 24.86], [-2.59, 4.18, 24.0], [0.69, 2.57, 24.05], [2.3, 5.83, 24.07], [-0.96, 7.45, 24.07], [-2.57, 8.15, 23.34], [-4.07, 5.07, 22.0], [-3.08, 2.15, 22.9], [1.4, 4.53, 22.77], [-1.1, 5.95, 22.93], [-0.55, 0.98, 22.87], [-0.99, 3.5, 22.41], [-3.5, 6.96, 21.22], [-4.93, 3.61, 20.61], [-1.69, 1.89, 21.61], [-0.14, 5.06, 21.62], [0.91, 6.56, 21.07], [-1.91, 8.14, 18.72], [-0.41, 1.76, 20.16], [-1.43, 5.66, 20.26], [0.96, 4.08, 20.22], [-2.97, 2.56, 20.22], [-4.49, 4.82, 18.86], [-0.07, 6.97, 19.2], [0.07, 3.09, 18.6]], "largest_force_eV_per_A": 0.07}, "notes_on_the_results": {"warnings": ["The joined cell has rearranged, moving an atom of O in Bi₂Ru₂O₇ by 1.5 Å, and another search could end elsewhere.", "Alone, the slab of Bi₂Ru₂O₇ has rearranged, moving an atom of O by 2.1 Å. Its bare levels are that slab's, and the work is measured against it.", "The joined cell is the search's own, and wasn't started again from the lower bare film, so it may not be the lowest. A lower one would have a higher work, and could have another line-up and dipole.", "The comparison with measurements had each search's own bare slabs and joined cell, so it doesn't test a work that is found this way."]}, "run_times": ["structure search with the learned potential PET-MAD and D3 (100 atoms): 308 s on 16 vCPUs (Intel Xeon).", "r²SCAN+rVV10 relaxation of a slab in our DFT code, 3 runs (45 to 100 atoms): 50 to 361 s each on 16 vCPUs (AMD EPYC).", "r²SCAN+rVV10 single point of a slab in our DFT code, 3 runs (45 to 100 atoms): 39 to 234 s each on 16 vCPUs (AMD EPYC).", "r²SCAN+rVV10 relaxation of the film that starts from the table's slab in our DFT code (55 atoms): 175 s on 16 vCPUs (Intel Xeon).", "r²SCAN+rVV10 single point of the film that starts from the table's slab in our DFT code (55 atoms): 221 s on 16 vCPUs (Intel Xeon)."]}